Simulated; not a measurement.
{"formula": "LaAg2In", "space_group": "Fm-3m", "property": "surface energy and work function", "of": {"face": "(1 1 1)", "terminations": ["half a plane of Ag, with La at 1.04 Å beneath it as cut", "half a plane of Ag, with In at 1.04 Å beneath it as cut"]}, "method": {"name": "r²SCAN on a slab", "program": "dft", "known_error": "In our r²SCAN tests, work functions were 0.2 eV too low on average and up to 0.7 (37 faces of 16 crystals), and five elements' mean surface energies within 21% of measurement; compounds' are untested."}, "notes": ["The surface stress is rough: in our test on one face of a metal, it went from 0.8 to 1.9 N/m with the mesh and the thickness.", "The cut leaves half of one plane on each side, and a face that ends in a whole plane can have very different values.", "The cut breaks 13.4 Ag–Ag (3.60 Å), 13.4 Ag–In (3.12 Å), 13.4 La–Ag (3.12 Å) and 13.4 La–In (3.60 Å) bonds per nm², for the two new faces together.", "The slab's two sides differ, so its energy and stress are their means, and any pair of numbers is in the order of the terminations.", "The slab is bare and stoichiometric. A learned potential (PET-OMat) chose its cut and starting positions, from which r²SCAN relaxed it, with its middle held. A reconstruction may have been missed, and no other thickness was tried."], "structure": {"cell": {"a": 7.202}, "sites": [["La", "4a", 0, 0, 0], ["Ag", "8c", 0.25, 0.25, 0.25], ["In", "4b", 0.5, 0.5, 0.5]], "relaxed_in": "r²SCAN", "starting_structure": "a measured one from the Crystallography Open Database", "slab": {"atoms": 32, "thickness_A": 16.6, "surface_cell": {"a": 5.09, "b": 8.82, "gamma": 90.0}}}, "values": {"mean_surface_energy_J_per_m2": 1.03, "work_function_eV": [2.91, 4.09], "mean_tensile_surface_stress_averaged_over_directions_N_per_m": 1.6, "outer_atoms_move_out_from_slab_middle_A": [{"Ag": -0.56}, {"Ag": -0.24}]}, "ground_state": {"method": "r²SCAN", "program": "dft", "energy_above_hull_meV_per_atom": 15, "magnetic_order": "none"}, "notes_on_the_results": {"notes": ["Another cut of this face gives 0.97 J/m², as the mean of its two sides."]}, "run_times": {"this_property": ["The learned potential PET-OMat, first guess at the structure, which DFT may not use (4 atoms): 9 s on 4 vCPUs (AMD EPYC).", "The learned potential PET-OMat, screening and relaxations of candidate slabs, 3 runs (at most 112 atoms): from 25 s (1 face) to 78 s (8 faces) on 16 vCPUs, summing to 2.3 min.", "r²SCAN relaxation in a fixed cell, 5 runs (cell with vacuum): from 21 s (16 atoms, 64 k-points, 4 steps) to 98 s (32 atoms, 40 k-points, 5 steps) on 16 vCPUs (AMD EPYC), summing to 4.6 min.", "r²SCAN single point, 6 runs: from 20 s (16 atoms, 121 k-points, cell with vacuum) to 88 s (32 atoms, 77 k-points, cell with vacuum) on 16 vCPUs (AMD EPYC), summing to 4.4 min.", "r²SCAN single point, 4 runs: from 39 s (4 atoms, 2,178 k-points) to 77 s (4 atoms, 2,288 k-points) on 4 vCPUs (AMD EPYC), summing to 3.7 min.", "Together these used 3.3 vCPU-hours.", "These runs were for 5 cuts of its faces together."]}}